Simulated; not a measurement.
{"formula": "Li3NpV2S6", "space_group": "C2/m", "property": "magnetic ground state among collinear orders", "method": {"name": "r²SCAN", "program": "dft", "known_error": "On compounds of Ce, Yb and the actinides in our tests, it told rightly whether a magnet has a net moment or is an antiferromagnet in 29 of 41, and gave moments to 30 of 43 that have no magnetic order."}, "notes": ["The moments are spins alone, and a site's is that within a sphere whose radius is about 0.4 of its atom's shortest bond.", "A label such as S1 counts that element's sites, in the structure's order.", "The values with spin–orbit coupling rest on a further run, with no atom moved and the spins started along c. All the others leave it out. A small change in an actinide's spin doesn't show that the coupling matters little.", "A partly filled 5f shell has several states in r²SCAN, and a calculation can end in one that is up to 0.1 eV per atom above the lowest, with another gap and another ranking of the magnetic orders.", "The moments on neptunium are the spins alone, without the orbital moment, which opposes the spin and is usually as large or larger. The real moments on neptunium, and their order, may be quite different, or they may vanish.", "r²SCAN puts the filled 5f levels of neptunium too high and the empty ones too low, so the real gap may be much wider than r²SCAN's."], "caution": "Some of these results are doubtful; see the notes after them.", "values": {"magnetic_order": "antiferromagnetic", "kind_of_order_is_decided_in_this_method": true, "net_moment_μB_per_formula_unit": 0.0, "site_moments_μB": {"Np": [3.02, -3.02], "V": [1.98, -1.98], "S1": [0.05, -0.05]}, "with_spin_orbit": {"sizes_of_spin_moments_μB": {"Np": 2.85, "V": 1.98}}, "without_it_on_the_same_k_points": {"sizes_of_spin_moments_μB": {"Np": 3.02, "V": 1.98}}, "list_of_orders": [{"order": "the ground state's order (spins opposed in none of the V–V pairs at 3.38 Å, none of the Np–V pairs at 3.60 Å, all at 3.71 Å and all at 6.47 Å)", "energy_meV_per_magnetic_atom": -7.5}, {"order": "spins opposed in none of the V–V pairs at 3.38 Å, none of the Np–V pairs at 3.60 Å, all at 3.71 Å and none at 6.47 Å", "energy_meV_per_magnetic_atom": -5.8}, {"order": "spins opposed in none of the V–V pairs at 3.38 Å, none of the Np–V pairs at 3.60 Å, none at 3.71 Å and all at 6.47 Å", "energy_meV_per_magnetic_atom": -1.1}, {"order": "parallel spins", "energy_meV_per_magnetic_atom": 0}, {"order": "Np opposed to V (spins opposed in none of the V–V pairs at 3.38 Å, all of the Np–V pairs at 3.60 Å, all at 3.71 Å and all at 6.47 Å)", "energy_meV_per_magnetic_atom": 23}, {"order": "spins opposed in all of the V–V pairs at 3.38 Å, half of the Np–V pairs at 3.60 Å, none at 3.71 Å and half at 6.47 Å", "energy_meV_per_magnetic_atom": 53}]}, "structure": {"cell": {"a": 6.352, "b": 10.822, "c": 6.495, "beta": 108.91}, "sites": [["Li", "2a", 0, 0, 0], ["Li", "4g", 0, 0.3277, 0], ["Np", "2d", 0, 0.5, 0.5], ["V", "4h", 0, 0.1573, 0.5], ["S", "4i", 0.2287, 0, 0.7449], ["S", "8j", 0.2459, 0.1779, 0.2652]], "relaxed_in": "r²SCAN", "starting_structure": "a calculated one from the Alexandria database"}, "ground_state": {"method": "r²SCAN", "program": "dft", "energy_above_hull_meV_per_atom": 1}, "notes_on_the_results": {"notes": ["By their coarse meshes of k-points, the list's energies can be several meV off.", "Spins are parallel out to 3.60 Å, and opposed in all of the Np–V pairs at 3.71 Å and in all of the V–V pairs at 3.76 Å.", "This is the lowest state found from 14 collinear starts. The list's distances and energies, per Np or V atom, are from rougher runs with fewer k-points, on the structure relaxed from parallel spins. With the two compared states relaxed and with the full k-points, this state lies 9.4 meV per Np or V atom below parallel spins. The list leaves out further states, from +16.2 up. In the list, the state at +53 is a metal."]}}